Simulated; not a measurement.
{"material": "amorphous Al₆₁Ti₂₉La₁₀ oxide", "nominal_atomic_percent": {"Al": 23.06, "La": 3.78, "O": 62.19, "Ti": 10.96}, "how_its_cells_were_made": "The learned potential PET-MAD-S 1.6 cooled 6 melts of about 100 atoms (starting temperature 3200 to 3800 K) at 70 to 84 K/ps, with its pressure corrected to DFT's, to 45% of their starting temperature, and then to 300 K in a few ps. VASP, in r²SCAN+rVV10 without spin, then relaxed each glass's atoms and volume at 0 K. Springs kept the hot anions from pairing. So fast a quench leaves more disorder than a real glass has, and the composition may really crystallise or unmix.", "cells": 6, "density": {"method": "The volume that VASP's r²SCAN+rVV10 gave after the learned potential's quench.", "known_error": "It was 4% from the measured density (root mean square) in 45 oxide glasses and dense films.", "g_per_cm3": 3.9}, "thermal_conductivity": {"method": "Calculated by the harmonic theory of Allen and Feldman, in r²SCAN+rVV10 without spin, by our plane-wave PAW DFT code. That relaxed each cell's atoms again at its volume, to 0.003 eV/Å, and found its force constants by perturbation theory, at 500 eV and Γ. They were interpolated to 4×4×4 wavevectors, with the long-ranged forces of the Born charges. A mode's diffusivity sums its couplings to the others by the heat flux, and we gave that sum's delta function a Gaussian's standard deviation of 1.3 to 1.4 meV, which is four spacings of the lower half of the modes. The modes have Bose–Einstein statistics, and the structure is frozen at every temperature. Anharmonicity, the long free paths of sound waves, any electrons' heat and a film's interfaces are left out.", "known_error": "It usually reads low, and it failed its check on films. For about 55 bulk oxide glasses at room temperature, it gave a median 0.8 of the measured value, and 0.65 to 1.1 for eight in ten. About a quarter of those were measured as diffusivities, which we multiplied by our own heat capacities. For 19 oxide and nitride films the median was 0.8 too, but that range was 0.5 to 1.6, and it predicted the changes between one laboratory's films no better than assuming none. In–Zn and In–Ga–Zn oxides read 0.45 to 0.75, and no oxide of Hf or Zr could be checked. Other temperatures are nearly unchecked, and the cold values can be much lower still, as Si₃N₄'s was at 100 K.", "numerical_tests": "In tests on three to fourteen oxide cells each, other k-points, a higher cutoff or HSE06 moved the value at 300 K by under 2%. Twice the atoms moved Al₂O₃'s by 2%, and SiO₂'s by −1 ± 8%. VASP's force constants, with our own sum, agreed within 3% in two cells.", "at_300_k_w_per_m_k": 1.21, "its_standard_error_over_the_cells": 0.03, "by_cell_at_300_k_w_per_m_k": {"1": 1.29, "2": 1.13, "3": 1.28, "4": 1.25, "5": 1.15, "6": 1.18}, "thermal_diffusivity_at_300_k_mm2_per_s": 0.486, "by_temperature_w_per_m_k": {"100 K": 0.483, "150 K": 0.75, "200 K": 0.954, "250 K": 1.1, "300 K": 1.21, "400 K": 1.35, "500 K": 1.43, "600 K": 1.48}}, "minimum_thermal_conductivity": {"method": "Cahill and Pohl's formula, for comparison, with the speeds of sound from Voigt's averages of VASP's r²SCAN+rVV10 elastic constants. For those a learned potential proposed how the ions follow a strain.", "known_error": "For about 75 oxides and nitrides, the value at 300 K was a median 1.0 times the measured one, and 0.7 to 1.6 for eight in ten. Such cells' Young's moduli average about a fifth under the measured ones, so the speeds are probably a tenth low.", "longitudinal_and_transverse_speeds_km_per_s": [6.75, 3.63], "at_300_k_w_per_m_k": 1.3, "at_high_temperature_w_per_m_k": 1.5}, "thermodynamics": {"method": "Our harmonic sums over the same r²SCAN+rVV10 modes of our DFT code, at constant volume.", "known_error": "They weren't checked against measurements. They leave out anharmonicity, expansion, the glass transition and the configurational entropy.", "heat_capacity_j_per_g_k": {"100 K": 0.209, "150 K": 0.35, "200 K": 0.471, "250 K": 0.567, "300 K": 0.641, "400 K": 0.74, "500 K": 0.799, "600 K": 0.835}, "vibrational_entropy_at_300_k_j_per_k_and_mole_of_atoms": 15.4, "zero_point_energy_mev_per_atom": 82.3}, "vibrations": {"method": "Our sums over the same harmonic r²SCAN+rVV10 modes and Allen–Feldman diffusivities of our DFT code, with the cells pooled. A participation ratio is 1 where all atoms share a mode's energy equally.", "known_error": "They weren't checked against measurements. In four cells of various glasses, VASP's wavenumbers agreed within about 5 cm⁻¹ (root mean square). So small a cell describes the lowest band poorly, and overstates a localised mode's participation ratio.", "columns": ["per cent of the modes", "their mean diffusivity in mm²/s", "per cent of the conductivity at 300 K", "their mean participation ratio at Γ", "per cent of the infrared intensity at Γ, by the Born charges of every cell"], "by_wavenumber_per_cm": {"0 to 100": [4.6, 0.77, 10.5, 0.13, 0.9], "100 to 200": [12.3, 0.584, 20.6, 0.4, 3.6], "200 to 300": [15.8, 0.544, 22.9, 0.48, 8.4], "300 to 400": [15.0, 0.502, 18.0, 0.48, 14.2], "400 to 500": [13.2, 0.426, 11.7, 0.46, 14.7], "500 to 600": [11.9, 0.372, 7.7, 0.41, 19.9], "600 to 700": [10.0, 0.301, 4.3, 0.35, 18.5], "700 to 800": [8.5, 0.264, 2.5, 0.28, 11.5], "800 to 900": [6.4, 0.263, 1.5, 0.22, 6.1], "900 to 1000": [2.2, 0.171, 0.3, 0.08, 2.0], "1000 to 1100": [0.1, 0.062, 0.0, 0.02, 0.1]}}, "dielectric_response": {"method": "Perturbation theory in r²SCAN+rVV10 by our DFT code, on a shifted 2×2×2 mesh, with the ions' part from the harmonic modes at Γ. One soft mode can dominate that part in a cell, so these are medians over every cell.", "known_error": "These weren't themselves checked against measurements. In 356 oxide cells both constants were a median 2% above those of a method in VASP, whose static constant erred by about 25% against measured oxides. That one was 1.6 to 1.8 times too high for five of nine films with much La or Zr, and only 0.4 to 0.6 of the four highest measured constants, those of Nb₂O₅, SrTa₂O₆, LaLuO₃ and a bismuth borate.", "electronic_dielectric_constant": 3.77, "static_dielectric_constant": 15.1, "mean_born_charges_e": {"Al": 2.98, "La": 4.2, "O": -2.14, "Ti": 4.41}}, "run_times": ["r²SCAN+rVV10 relaxation, perturbation theory with a field and Allen–Feldman sums in our DFT code, 6 runs (98 to 103 atoms): 373 to 550 s each on 16 vCPUs (AMD EPYC)."]}